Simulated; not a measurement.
{"step": "Rh(C2H4)2(acac)* + O* → Rh(C2H4)2* + CH3C(O)2CHC(CH3)O*", "abbreviations": {"acac": "acetylacetonate, C5H7O2"}, "face": "Rh(111)", "about": "Part of a network of reactions for the thermal atomic layer deposition of Rh on itself. The slab was cut from the crystal at rev-vdW-DF2's lattice (a = 3.811 Å), and is 6.6 Å thick, with its lowest 50% of atoms held. In rev-vdW-DF2's tests of this slab with Cl, CO and an adatom, a finer k-mesh than the energies' moved an energy of adsorption by up to 0.01 eV (0.6%), a wider cell (where the site was the same) by 0.04 eV (2.1%), and more held layers by 0.06 eV (3.0%), where the percentages are of those energies' mean size. The clean slab has no moment in rev-vdW-DF2, but r²SCAN+rVV10 has a magnetic state that is 3 meV an atom lower, which isn't used.", "method": "Plane-wave PAW DFT in our DFT code. rev-vdW-DF2 made the structures and vibrations, from starts that learned potentials proposed, and r²SCAN+rVV10, optB88-vdW and RPBE are single points on those structures. optB88-vdW is close kin to rev-vdW-DF2, so their agreement shows little, and RPBE has no dispersion, so it binds large fragments too weakly. A star marks what is adsorbed. Each fragment is alone in its cell on a clean face, where a film that grows is crowded and rough. Energies are electronic, with no zero-point energy unless they say so. The slab is Rh100, with its lowest 50 atoms held, in a cell of 1.57 nm² by 25 Å, with a dipole correction. Its k-mesh is 2×2 shifted for structures and 3×3 for energies, which are extrapolated from a Gaussian smearing of 0.2 eV. Each energy had a search for lower electronic states. rev-vdW-DF2's also tested for a magnet, and the other methods have spin only where it found one. Wavenumbers are with the slab held still, so by the reduced mass the stretch of a bond to one of its atoms is too low, by up to about half where that atom is much the lighter. Reactants and products are each at their lowest found, and apart, from runs that aren't among those timed here. For a metal complex that any cycle doses, a whole silane, H2, O2, O3 and N2O, that is only among the forms in which it lands from the gas. Atoms count as bonded within 1.22 times the sum of their covalent radii plus 0.1 Å, and hollows of different stacking aren't told apart.", "search": "The learned potential PET-MAD began 64 scans, and refined the lowest. Another learned potential climbed from 32 copies of the lowest tops. DFT tried 2 of the lowest paths, and a lower one may exist. Moves between sites and conformers are taken to be faster than the step. One calculator jumped between all these structures, which is the likely cause of any warning on its trajectory's energy.", "known_errors": ["Against 15 barriers of small molecules on Ru, Rh, Ir and NiAl, derived from measurements (three are those of functionals that match molecular beams, one of them RPBE), the mean absolute error was 0.41 eV (46% of the mean size) in rev-vdW-DF2, 0.50 (55%) in r²SCAN+rVV10, 0.35 (39%) in optB88-vdW and 0.16 (18%) in RPBE. On average rev-vdW-DF2 put the 7 from the gas 0.56 eV (77%) too low, the 5 splittings on the surface 0.29 eV (31%) too low and the 3 recombinations 0.28 eV (22%) too high. In rev-vdW-DF2, 29 differences between them of over 0.2 eV (0.87 on average) were 58% off, and 86% had the right sign. So rev-vdW-DF2 missed our pass mark (0.2 eV and 25%, with differences under 50% off and 85% right in sign). RPBE met it. Trends between faces are barely tested. No measured case had a halogen, a precursor or a large ligand, or was on Mo or a silicide.", "In all 26 whole reactions that were checked against tabulated enthalpies (of metal halides, carbonyls and RuO₄), all four methods put the way from the gaseous precursor to the film too far uphill, by a mean 1.6 to 1.9 eV a molecule (47% to 57% of the mean size). Their spread doesn't show this error, and how it's shared among the steps is unknown.", "A random 162 steps were searched again on PET-MAD alone, about three times as hard and from another seed. In rev-vdW-DF2 its top was over 0.1 eV lower (about 14% of a typical barrier) in 24, and that much higher in 11. Only 10 of the lower ones were converged saddles that lead to the products, and those were at most 0.5 eV lower.", "As a test of the program alone, VASP made r²SCAN+rVV10 single points on the same structures for 1099 steps of smaller fragments without spin. Its barriers differed from our DFT code's by a mean 0.004 eV (0.6% of their mean size), and by at most 0.03."], "outcome": "On the lowest proposed path DFT couldn't converge this step's saddle, so the barrier is only an estimate, which may be too high or too low. The top is no stationary point: DFT relaxed it with its reacting coordinates held where PET-MAD's path was highest, and with springs on any other bond within the adsorbate that was about to part. Its distances from the slab were held too, as a first relaxation slid away from that point or was otherwise unsound. ", "reaction_energy_eV": {"rev-vdW-DF2": 0.9, "r²SCAN+rVV10": 1.0, "optB88-vdW": 0.94, "RPBE": 0.52, "range": "0.48 eV, 57% of their mean size (0.10 eV without RPBE)", "signs": "agree"}, "in_rev-vdW-DF2": {"apart": {"Rh(C2H4)2(acac)*": "Rh to 2 Rh; C to 1 Rh (×3); O to 1 Rh (×2)", "O*": "O to 3 Rh", "Rh(C2H4)2*": "Rh to 3 Rh; C to 1 Rh", "CH3C(O)2CHC(CH3)O*": "C to 1 Rh (×2); O to 1 Rh (×3)"}, "at_the_top": {"bonds_to_the_slab_Å": {"Rh1–Rh(s)": [2.54, 2.56, 2.75], "O19–Rh(s)": [2.12], "C20–Rh(s)": [2.13], "O27–Rh(s)": [2.01], "O28–Rh(s)": [2.02, 2.2]}, "own_bonds_Å": {"Rh1–C2": 2.15, "Rh1–C5": 2.19, "C2–C5": 1.4, "Rh1–C8": 2.14, "Rh1–C11": 2.2, "C8–C11": 1.4, "C14–C18": 1.51, "C18–O19": 1.28, "C18–C20": 1.44, "C20–C22": 1.56, "C22–C23": 1.53, "C22–O27": 1.35, "C22–O28": 1.49}, "bader_charge_e": -0.91, "bader_charges_e": {"Rh1": 0.31, "C2": -0.1, "C5": -0.09, "C8": -0.09, "C11": -0.09, "C14": -0.0, "C18": 0.76, "O19": -1.07, "C20": -0.11, "C22": 0.98, "C23": 0.03, "O27": -0.98, "O28": -0.88}, "work_function_eV": {"clean": 5.42, "with_it": 4.49}, "d_band_centre_of_the_bonded_atoms_when_clean_eV": -1.77, "largest_move_of_a_slab_atom_Å": 0.14, "wavenumbers_cm-1": "33 43 63 66 82 95 96 105 117 119 143 156 175 188 201 209 230 253 258 291 323 325 346 367 408 422 432 491 527 545 566 598 619 624 659 770 778 798 862 867 896 904 907 921 928 936 946 977 977 1021 1091 1108 1148 1177 1180 1199 1208 1328 1334 1345 1388 1390 1405 1415 1419 1426 1432 1469 1481 2854 2910 2951 2977 2981 2999 3004 3018 3029 3033 3037 3058 3074 3090 3103"}}, "notes": ["Rh(C2H4)2(acac)* is taken as it lands from the gas, with no full bond from its Rh to the slab. A form with one may be much lower, and may be the one in which it lands on another face.", "Whatever has over nine atoms other than H is in a wider cell than the rest. Each energy is taken against its own cell's clean slab."], "run_times": ["a search for a fragment's poses with the learned potential PET-MAD (127 atoms): 2,050 s on 16 vCPUs (AMD EPYC).", "a search for a step's saddles with the learned potential PET-MAD (128 atoms): 8,833 s on 16 vCPUs (AMD EPYC).", "rev-vdW-DF2 search for a saddle and its ends in our DFT code, with the learned potential PET-MAD choosing the steps (128 atoms): 12,340 s on 16 vCPUs (AMD EPYC).", "rev-vdW-DF2 relaxation of a slab in our DFT code (100 atoms): 59 s on 16 vCPUs (AMD EPYC).", "rev-vdW-DF2 single point on a slab in our DFT code, with a search for lower electronic states, 3 runs (100 to 128 atoms): 37 to 1,174 s each on 16 vCPUs (AMD EPYC).", "r²SCAN+rVV10 single point on a slab in our DFT code, with a search for lower electronic states, 2 runs (100 to 128 atoms): 352 to 585 s each on 16 vCPUs (AMD EPYC).", "optB88-vdW single point on a slab in our DFT code, with a search for lower electronic states, 2 runs (100 to 128 atoms): 75 to 207 s each on 16 vCPUs (AMD EPYC).", "RPBE single point on a slab in our DFT code, with a search for lower electronic states, 2 runs (100 to 128 atoms): 57 to 147 s each on 16 vCPUs (AMD EPYC).", "searches for saddles and their ends with a learned potential, and not DFT (128 atoms): 10 s on one shared H100.", "rev-vdW-DF2 relaxation of a held top in our DFT code, with the learned potential PET-MAD choosing the steps (128 atoms): 285 s on 16 vCPUs (AMD EPYC).", "rev-vdW-DF2 force constants of an adsorbate by finite differences in our DFT code, 5 runs (128 atoms): 1,355 to 2,245 s each on 16 vCPUs (AMD EPYC)."]}